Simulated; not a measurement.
{"material": "amorphous Fe₅₄Co₂₈Hf₁₈", "nominal_atomic_percent": {"Co": 28.0, "Fe": 54.0, "Hf": 18.0}, "how_its_cells_were_made": "The learned potential PET-OMat-S 1.0 cooled 4 melts of about 100 atoms (starting temperature 1700 to 2000 K) at 14 to 16 K/ps, with its pressure corrected to DFT's, to 45% of their starting temperature, and then to 300 K in a few ps. VASP, in r²SCAN at one k-point, with collinear spin from a ferromagnetic start, then relaxed each glass's atoms and volume at 0 K. So fast a quench leaves more disorder than a real glass has, and the composition may really crystallise or unmix.", "cell": "Number 1 of 3. One cell's values scatter about the glass's.", "atoms_in_the_cell": {"Co": 28, "Fe": 54, "Hf": 18}, "structure": {"method": "A learned potential's quench, relaxed in r²SCAN by VASP.", "cubic_cell_side_angstrom": 10.982, "positions_angstrom": {"Co": [[8.15, 6.75, 9.31], [8.02, 8.82, 8.07], [6.54, 2.15, 1.48], [6.82, 10.77, 0.83], [5.83, 8.66, 4.72], [1.91, 9.52, 3.73], [5.15, 4.39, 2.35], [8.1, 6.48, 0.8], [4.83, 9.63, 0.88], [7.18, 4.37, 1.48], [8.03, 5.51, 3.21], [4.71, 1.81, 3.07], [2.24, 10.14, 1.36], [4.59, 7.45, 6.41], [3.06, 3.5, 2.05], [7.69, 7.81, 3.56], [9.57, 4.58, 1.29], [3.38, 5.75, 2.98], [5.79, 5.61, 10.11], [9.82, 7.01, 2.42], [2.11, 7.87, 6.33], [10.58, 2.82, 4.73], [7.93, 1.73, 5.41], [5.8, 1.27, 7.49], [10.27, 8.25, 8.8], [1.06, 1.33, 0.58], [10.7, 8.36, 6.31], [4.13, 1.78, 9.36]], "Fe": [[0.15, 2.89, 2.23], [3.98, 3.49, 4.61], [5.1, 3.45, 0.13], [6.37, 9.76, 2.83], [9.4, 6.92, 4.86], [7.26, 7.23, 6.38], [7.55, 0.83, 3.12], [3.6, 9.62, 5.67], [1.42, 9.53, 8.06], [5.7, 9.95, 9.29], [3.39, 6.43, 8.61], [8.42, 10.18, 10.01], [10.89, 3.28, 10.58], [0.22, 10.83, 2.31], [9.81, 7.86, 0.04], [9.75, 0.77, 3.86], [9.53, 1.53, 9.17], [2.51, 2.95, 10.92], [3.75, 7.76, 4.14], [5.91, 9.5, 6.96], [3.7, 8.73, 8.17], [9.94, 1.56, 6.69], [7.85, 0.21, 7.68], [0.27, 5.36, 5.8], [7.91, 2.66, 7.69], [8.75, 3.01, 3.08], [0.83, 6.56, 7.92], [3.59, 5.6, 0.31], [5.91, 7.42, 8.5], [1.52, 4.88, 9.69], [3.82, 2.75, 7.14], [6.95, 8.37, 10.75], [3.74, 0.11, 7.57], [5.84, 3.5, 8.65], [3.03, 5.73, 5.53], [4.07, 10.15, 3.09], [6.05, 3.31, 6.18], [1.68, 4.24, 3.91], [0.54, 8.45, 1.7], [1.51, 2.76, 5.94], [10.3, 5.84, 9.94], [4.87, 5.21, 7.2], [10.14, 10.39, 7.81], [10.5, 9.15, 3.97], [6.52, 3.15, 3.82], [10.35, 4.94, 3.52], [2.95, 7.88, 1.76], [7.31, 5.18, 7.75], [4.26, 1.09, 0.94], [4.41, 7.85, 10.44], [3.22, 1.18, 5.48], [3.68, 4.14, 9.19], [9.4, 6.49, 7.32], [2.16, 4.57, 7.36]], "Hf": [[1.66, 7.69, 10.26], [8.14, 4.07, 10.11], [1.05, 5.41, 1.33], [6.67, 1.39, 9.94], [8.53, 4.35, 5.51], [1.47, 1.73, 8.47], [5.76, 5.75, 4.64], [1.13, 7.02, 3.98], [10.46, 3.98, 7.93], [3.06, 10.54, 10.08], [8.39, 9.81, 5.36], [9.15, 1.5, 0.92], [0.81, 10.87, 5.68], [8.84, 9.49, 1.86], [0.03, 10.32, 10.45], [5.61, 7.07, 1.84], [5.67, 0.49, 5.05], [2.15, 1.36, 3.18]]}}, "density": {"method": "The volume that VASP's r²SCAN gave after the learned potential's quench.", "known_error": "Against 31 measured amorphous metals it was 3% high on average, and its root-mean-square error in a change was 9%.", "g_per_cm3": 9.88}}